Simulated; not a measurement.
{"formula": "CuGaAl4Se8", "space_group": "P-42m", "property": "infrared spectrum", "method": {"name": "r²SCAN, from the harmonic vibrations at Γ and the Born charges", "program": "dft", "known_error": "In our tests of r²SCAN on 200 measured infrared and Raman lines of 41 crystals, half of the frequencies were within 1.6% and nine in ten within 7%, soft ones worst, but no intensity was compared with a measurement."}, "notes": ["By symmetry, the optical modes are 5A1 + 3B1, seen in Raman spectra alone; 6B2 + 11E, seen in both Raman and infrared spectra; and 3A2, seen in neither.", "Only a few kinds of bond are examined in naming a mode's motion, so it may also stretch others.", "The lines are at their harmonic, transverse frequencies. Stability away from Γ wasn't calculated. Intensities are areas, averaged over directions and for a mole of the formula as it's written. A relative one has the largest as 100, and is null where symmetry forbids the line. Brackets give the direction of the field that is absorbed. Only the main shares of the kinetic energy are given.", "The remaining notes are on the crystal's structure and ground state.", "r²SCAN puts Cu's and Ag's filled d levels too high, so such a compound's gap is typically 0.6 to 1.1 eV too narrow, and can close."], "caution": "Some of these results are doubtful; see the notes after them.", "values": {"infrared_active_lines": 17, "strongest_line_cm-1": 360, "its_intensity_km_per_mol": 1504, "total_intensity_km_per_mol": 4115, "highest_polar_longitudinal_frequency_cm-1": 424, "lines": [{"frequency_cm-1": 59, "symmetry": "E (⊥ c)", "relative_intensity": 0, "raman_active": true, "kinetic_energy": "Se 62%, Cu 28%"}, {"frequency_cm-1": 74, "symmetry": "E (⊥ c)", "relative_intensity": 0, "raman_active": true, "kinetic_energy": "Se 68%, Al 23%"}, {"frequency_cm-1": 75, "symmetry": "B2 (∥ c)", "relative_intensity": 0, "raman_active": true, "kinetic_energy": "Cu 49%, Se 48%"}, {"frequency_cm-1": 91, "symmetry": "E (⊥ c)", "relative_intensity": 0, "raman_active": true, "kinetic_energy": "Se 67%, Ga 21%"}, {"frequency_cm-1": 92, "symmetry": "A1", "relative_intensity": null, "raman_active": true, "kinetic_energy": "Se 87%"}, {"frequency_cm-1": 104, "symmetry": "A2", "relative_intensity": null, "raman_active": false, "kinetic_energy": "Se 75%, Al 25%"}, {"frequency_cm-1": 108, "symmetry": "E (⊥ c)", "relative_intensity": 0, "raman_active": true, "kinetic_energy": "Se 77%"}, {"frequency_cm-1": 120, "symmetry": "E (⊥ c)", "relative_intensity": 0, "raman_active": true, "kinetic_energy": "Se 80%"}, {"frequency_cm-1": 122, "symmetry": "B2 (∥ c)", "relative_intensity": 4, "raman_active": true, "kinetic_energy": "Se 64%, Ga 32%"}, {"frequency_cm-1": 122, "symmetry": "B1", "relative_intensity": null, "raman_active": true, "kinetic_energy": "Se 71%, Al 29%"}, {"frequency_cm-1": 137, "symmetry": "A1", "relative_intensity": null, "raman_active": true, "kinetic_energy": "Se 100%"}, {"frequency_cm-1": 148, "symmetry": "B2 (∥ c)", "relative_intensity": 0, "raman_active": true, "kinetic_energy": "Se 80%"}, {"frequency_cm-1": 175, "symmetry": "E (⊥ c)", "relative_intensity": 4, "raman_active": true, "kinetic_energy": "Se 57%, Cu 40%", "motion": "stretches Cu–Se"}, {"frequency_cm-1": 177, "symmetry": "A1", "relative_intensity": null, "raman_active": true, "kinetic_energy": "Se 99%"}, {"frequency_cm-1": 189, "symmetry": "B2 (∥ c)", "relative_intensity": 0, "raman_active": true, "kinetic_energy": "Se 72%, Cu 27%", "motion": "stretches Cu–Se"}, {"frequency_cm-1": 195, "symmetry": "A2", "relative_intensity": null, "raman_active": false, "kinetic_energy": "Se 97%"}, {"frequency_cm-1": 202, "symmetry": "A1", "relative_intensity": null, "raman_active": true, "kinetic_energy": "Se 100%"}, {"frequency_cm-1": 207, "symmetry": "B1", "relative_intensity": null, "raman_active": true, "kinetic_energy": "Se 99%"}, {"frequency_cm-1": 242, "symmetry": "E (⊥ c)", "relative_intensity": 12, "raman_active": true, "kinetic_energy": "Ga 49%, Se 47%"}, {"frequency_cm-1": 242, "symmetry": "B2 (∥ c)", "relative_intensity": 13, "raman_active": true, "kinetic_energy": "Se 51%, Ga 49%"}, {"frequency_cm-1": 275, "symmetry": "E (⊥ c)", "relative_intensity": 81, "raman_active": true, "kinetic_energy": "Al 71%, Se 28%", "motion": "stretches Al–Se"}, {"frequency_cm-1": 328, "symmetry": "E (⊥ c)", "relative_intensity": 0, "raman_active": true, "kinetic_energy": "Al 86%", "motion": "stretches Al–Se"}, {"frequency_cm-1": 329, "symmetry": "A2", "relative_intensity": null, "raman_active": false, "kinetic_energy": "Al 72%, Se 28%", "motion": "stretches Al–Se"}, {"frequency_cm-1": 332, "symmetry": "B1", "relative_intensity": null, "raman_active": true, "kinetic_energy": "Al 70%, Se 30%", "motion": "stretches Al–Se"}, {"frequency_cm-1": 360, "symmetry": "E (⊥ c)", "relative_intensity": 100, "raman_active": true, "kinetic_energy": "Al 75%, Se 25%", "motion": "stretches Al–Se"}, {"frequency_cm-1": 391, "symmetry": "E (⊥ c)", "relative_intensity": 3, "raman_active": true, "kinetic_energy": "Al 90%", "motion": "stretches Al–Se"}, {"frequency_cm-1": 400, "symmetry": "B2 (∥ c)", "relative_intensity": 53, "raman_active": true, "kinetic_energy": "Al 87%", "motion": "stretches Al–Se"}, {"frequency_cm-1": 423, "symmetry": "A1", "relative_intensity": null, "raman_active": true, "kinetic_energy": "Al 85%", "motion": "stretches Al–Se"}]}, "structure": {"cell": {"a": 5.458, "c": 11.204}, "sites": [["Cu", "1a", 0, 0, 0], ["Ga", "1b", 0.5, 0.5, 0.5], ["Al", "4m", 0, 0.5, 0.246], ["Se", "4n", 0.2366, 0.2366, 0.382], ["Se", "4n", 0.2573, 0.2573, 0.876]], "relaxed_in": "r²SCAN", "starting_structure": "a calculated one, made by putting other elements into a structure from the Materials Project or the Crystallography Open Database and relaxing it with the learned potential PET-OMat"}, "ground_state": {"method": "r²SCAN", "program": "dft", "energy_above_hull_meV_per_atom": 9, "magnetic_order": "none"}, "notes_on_the_results": {"notes": ["The second strongest line, at 275 cm⁻¹, is 81% as strong as the strongest, so a small error could make them change places.", "The Born charges, as means over directions and each element's atoms, are 0.79 for Cu, 2.59 for Ga, 2.52 for Al and −1.68 for Se. A line's dipole needn't follow from the mean Born charges, since their principal values run from −2.37 to −0.96 for Se."]}, "run_times": {"this_property": ["r²SCAN DFPT Γ-point phonons, permittivity and Born charges with their ground state (14 atoms, 64 k-points, further k-points of its own for the field's response): 87 s on 16 vCPUs (AMD EPYC)."]}}